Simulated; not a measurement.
{"material": "amorphous Zr₄₈Ta₂₅Si₁₆Y₁₁ oxide", "family": "amorphous high-κ oxides", "design": {"base": "Zr", "second": "Y", "second_percent": 11, "third": "Ta", "third_percent": 25, "fourth": "Si", "fourth_percent": 16, "nitrogen": 0}, "nominal_atomic_percent": {"O": 67.43, "Si": 5.21, "Ta": 8.14, "Y": 3.58, "Zr": 15.64}, "method": "One cell of this glass, which learned potentials quenched from the melt and DFT then relaxed. One cell's values scatter about the glass's. Springs kept the hot anions from pairing. So fast a quench leaves more disorder than a real glass has, and the composition may really crystallise or unmix. VASP then calculated the cells in r²SCAN+rVV10 at one k-point, without spin. A cell counts as relaxed if no force is over 0.15 eV/Å. A learned potential proposes how the ions follow a strain or a field, and directions in which it slides are pinned. That can leave one cell's modulus a fifth too high. The moduli are Voigt's averages, an upper bound. Neighbours are counted within 1.32 times the cation's usual distance to its three nearest anions, and their means are over the cations. The mean bond length averages each kind of bond's median. The formation energy is from the elements' crystals and molecules, whose runs had their own cutoff and k-meshes, with no correction. The electrons' responses are plain r²SCAN's. The spectrum is of independent electrons on a finer mesh, with the empty bands raised by HSE06's shift. Tauc's line is fitted where α is 30,000 to 200,000 per cm, and no gap is given where it ends well below the cells' lowest transitions. The index is at 633 nm, from ε∞ in a finite field, with that spectrum's dispersion.", "check_against_measurements": {"summary": "Against measurements on dense films and bulk glasses of oxides and oxynitrides, this method's mean error, and its root-mean-square error in a change, were: density 1% low and 5% (45 cases); Young's modulus 18% low and 21% (29 cases); index 1% high and 3% (34 cases); dielectric constant κ 3% low and 37% (76 cases); Tauc gap 13% low and 23% (31 cases, and 1 with no value). Over amorphous materials of all sorts, they were 1% high and 2% for 50 bond lengths, and 1% high and 13% for 53 coordination numbers. No formation energy or thermal conductivity was compared.", "properties": {"density": {"bar": "met", "least_change_taken_as_resolved": "12%"}, "Young's modulus": {"bar": "missed, with an error in a change of 21% (23% among films), against a bar of 11% and 64% for predicting no change", "least_change_taken_as_resolved": "26%"}, "refractive index": {"bar": "missed, with an error in a change of 4.1% among films, against a bar of 3.5% and 19% for predicting no change", "least_change_taken_as_resolved": "7%"}, "dielectric constant κ": {"bar": "missed, with an error in a change of 37% (45% among films), against a bar of 15% and 90% for predicting no change", "least_change_taken_as_resolved": "57%"}, "Tauc gap": {"bar": "missed, with an error in a change of 23%, against a bar of 9% and 39% for predicting no change", "least_change_taken_as_resolved": "26%"}, "mean bond length": {"bar": "missed, with an error in a change of 2.7% among films, against a bar of 2% and 22% for predicting no change", "least_change_taken_as_resolved": "4%"}, "mean coordination number": {"bar": "missed, with an error in a change of 13% (15% among films), against a bar of 10% and 69% for predicting no change", "least_change_taken_as_resolved": "17%"}}}, "known_limit": "In the comparison with measurements, five of nine films with much La or Zr had a calculated κ of 1.6 to 1.8 times the measured one, though two of LaLuO₃ had a third too little. So a rise in κ that comes from adding either may not be real.", "atoms_in_the_cell": {"O": 68, "Si": 5, "Ta": 8, "Y": 4, "Zr": 16}, "density_g_per_cm3": 5.471, "youngs_modulus_gpa": 111.013, "mean_coordination": 5.909, "mean_bond_length_angstrom": 2.065, "formation_energy_ev_per_atom": -3.413, "static_dielectric_constant": 16.633, "refractive_index": 2.008, "tauc_gap_ev": 5.242, "bulk_modulus_gpa": 89.893, "shear_modulus_gpa": 42.889, "electronic_dielectric_constant": 3.905, "hse06_gap_between_levels_at_gamma_ev": 4.981, "failures": [], "structure_from_the_learned_potential": {"cubic_cell_side_angstrom": 11.114, "positions_angstrom": {"O": [[5.174, 7.292, 8.368], [5.641, 0.161, 5.192], [7.545, 8.87, 10.398], [4.673, 10.301, 7.384], [9.586, 10.687, 10.206], [0.785, 6.089, 1.159], [5.95, 7.02, 11.013], [6.583, 3.46, 8.255], [0.084, 2.408, 7.027], [6.081, 8.839, 5.043], [8.332, 9.468, 1.734], [3.028, 4.372, 1.496], [0.098, 0.473, 5.476], [3.198, 8.097, 6.532], [10.858, 9.675, 2.96], [9.834, 4.775, 2.323], [1.801, 6.103, 7.56], [0.311, 8.815, 5.812], [4.859, 2.307, 6.556], [0.403, 0.366, 1.101], [2.628, 2.027, 0.098], [11.037, 5.316, 6.233], [1.762, 1.68, 2.901], [8.408, 0.458, 7.62], [7.557, 6.219, 7.063], [2.053, 2.578, 5.33], [8.874, 3.779, 6.33], [2.115, 0.58, 7.21], [0.197, 3.362, 0.407], [8.007, 5.698, 9.509], [8.879, 0.055, 4.733], [6.047, 1.51, 0.207], [5.601, 9.157, 1.785], [4.513, 4.128, 10.158], [4.757, 3.978, 4.542], [4.557, 1.426, 8.919], [2.978, 6.197, 10.016], [2.169, 9.272, 0.796], [0.876, 4.204, 3.22], [8.128, 8.762, 7.962], [10.902, 8.352, 11.09], [4.084, 10.757, 10.55], [7.991, 3.73, 0.733], [7.032, 7.257, 2.9], [7.309, 1.907, 5.825], [0.539, 5.323, 9.786], [8.972, 1.177, 1.526], [6.513, 0.924, 2.839], [2.503, 8.581, 9.118], [9.691, 3.98, 8.771], [5.746, 5.014, 1.911], [5.461, 6.382, 5.156], [3.415, 7.191, 1.225], [2.252, 3.498, 8.73], [2.927, 10.921, 4.669], [4.099, 1.909, 3.429], [3.464, 8.515, 3.74], [7.274, 3.223, 3.138], [11.088, 6.475, 3.8], [8.79, 8.61, 4.721], [8.444, 6.563, 0.904], [3.361, 10.909, 2.084], [8.226, 5.526, 4.372], [2.881, 5.487, 4.715], [1.512, 11.018, 9.83], [6.488, 11.094, 9.287], [4.183, 5.112, 7.052], [9.969, 2.644, 4.282]], "Si": [[4.355, 5.297, 5.421], [2.988, 0.733, 3.382], [5.291, 0.679, 10.19], [1.212, 1.491, 6.206], [0.189, 5.53, 2.523]], "Ta": [[8.245, 10.295, 9.033], [3.757, 8.881, 1.99], [2.149, 0.289, 0.399], [7.383, 2.076, 1.519], [8.042, 4.52, 7.901], [10.327, 9.79, 4.711], [7.199, 7.996, 1.102], [3.296, 7.068, 8.214]], "Y": [[7.204, 10.161, 3.705], [9.725, 4.936, 10.881], [1.357, 6.961, 5.527], [10.857, 2.264, 2.239]], "Zr": [[10.177, 9.905, 0.936], [0.529, 4.385, 7.968], [4.325, 3.453, 8.282], [7.015, 7.351, 9.035], [7.276, 7.179, 5.167], [6.027, 0.856, 7.138], [7.641, 5.211, 2.388], [9.356, 1.647, 5.981], [1.963, 3.967, 10.847], [9.967, 4.597, 4.727], [4.268, 9.581, 5.475], [5.912, 2.225, 4.423], [1.615, 7.53, 11.001], [2.99, 10.598, 8.559], [4.566, 5.524, 0.492], [2.807, 3.587, 3.628]]}}, "structure_relaxed_by_dft": {"cubic_cell_side_angstrom": 11.088, "positions_angstrom": {"O": [[5.125, 7.377, 8.325], [5.667, 0.203, 5.219], [7.529, 8.827, 10.369], [4.709, 10.405, 7.407], [9.611, 10.611, 10.147], [0.796, 5.94, 1.098], [5.897, 7.019, 10.968], [6.646, 3.302, 8.183], [0.115, 2.393, 7.022], [6.071, 8.848, 5.038], [8.278, 9.428, 1.736], [3.015, 4.333, 1.487], [0.117, 0.49, 5.438], [3.076, 8.432, 6.808], [10.848, 9.731, 2.962], [9.804, 4.795, 2.336], [1.845, 6.07, 7.457], [0.281, 8.835, 5.871], [4.844, 2.349, 6.518], [0.444, 0.371, 1.019], [2.605, 2.021, 0.017], [11.027, 5.361, 6.185], [1.754, 1.716, 2.902], [8.401, 0.439, 7.585], [7.489, 6.158, 7.049], [2.071, 2.608, 5.338], [8.924, 3.783, 6.323], [2.144, 0.521, 7.132], [0.149, 3.334, 0.391], [7.947, 5.636, 9.49], [8.856, 0.057, 4.749], [6.006, 1.405, 0.263], [5.531, 9.085, 1.816], [4.644, 4.179, 10.087], [4.765, 4.009, 4.537], [4.71, 1.537, 8.929], [2.973, 6.112, 10.01], [2.152, 9.248, 0.806], [0.844, 4.199, 3.248], [8.13, 8.673, 7.924], [10.83, 8.299, 0.111], [4.043, 10.681, 10.379], [8.009, 3.664, 0.749], [7.016, 7.224, 2.918], [7.327, 1.971, 5.807], [0.519, 5.338, 9.719], [8.953, 1.079, 1.554], [6.487, 0.912, 2.864], [2.331, 8.394, 9.229], [9.685, 3.951, 8.76], [5.734, 4.997, 1.914], [5.401, 6.453, 5.16], [3.356, 7.158, 1.262], [2.251, 3.524, 8.714], [2.996, 10.962, 4.602], [4.11, 1.966, 3.347], [3.365, 8.496, 3.824], [7.257, 3.197, 3.127], [0.037, 6.545, 3.736], [8.776, 8.59, 4.709], [8.369, 6.515, 0.891], [3.361, 10.903, 2.004], [8.211, 5.512, 4.388], [2.869, 5.503, 4.729], [1.519, 10.908, 9.669], [6.518, 11.037, 9.28], [4.205, 5.149, 7.062], [9.937, 2.632, 4.255]], "Si": [[4.35, 5.313, 5.421], [3.011, 0.773, 3.29], [5.285, 0.63, 10.145], [1.245, 1.483, 6.183], [0.198, 5.524, 2.512]], "Ta": [[8.251, 10.22, 8.989], [3.681, 8.849, 2.053], [2.17, 0.249, 0.246], [7.364, 2.019, 1.523], [8.031, 4.469, 7.885], [10.301, 9.794, 4.717], [7.14, 7.967, 1.113], [3.271, 6.974, 8.273]], "Y": [[7.201, 10.143, 3.702], [9.678, 4.918, 10.854], [1.364, 7.03, 5.484], [10.826, 2.218, 2.224]], "Zr": [[10.122, 9.931, 0.958], [0.522, 4.38, 7.91], [4.296, 3.436, 8.269], [6.969, 7.31, 9.013], [7.259, 7.174, 5.171], [6.078, 0.962, 7.198], [7.622, 5.183, 2.408], [9.35, 1.655, 5.979], [1.896, 3.964, 10.835], [9.964, 4.586, 4.701], [4.299, 9.663, 5.497], [5.882, 2.231, 4.443], [1.563, 7.507, 11.014], [2.883, 10.25, 8.345], [4.546, 5.493, 0.502], [2.8, 3.611, 3.617]]}}, "run_times": ["melt and quench on the learned potential PET-MAD-S 1.6 (with VASP's single points, to correct its pressure), 6 runs (98 to 104 atoms): 3,625 to 7,490 s each on 4 vCPUs (AMD EPYC, Intel Xeon).", "r²SCAN+rVV10 relaxation in VASP, 6 runs (98 to 104 atoms): 635 to 1,349 s each on 16 vCPUs (AMD EPYC, Intel Xeon).", "r²SCAN response to a field in VASP, 4 runs (98 to 104 atoms): 2,151 to 4,198 s each on 16 vCPUs (AMD EPYC).", "r²SCAN+rVV10 force constants in VASP, 4 runs (98 to 104 atoms): 710 to 919 s each on 16 vCPUs (AMD EPYC).", "r²SCAN+rVV10 elastic constants in VASP, 6 runs (98 to 104 atoms): 783 to 1,534 s each on 16 vCPUs (AMD EPYC, Intel Xeon).", "HSE06 levels in VASP, 4 runs (98 to 104 atoms): 182 to 401 s each on 16 vCPUs (AMD EPYC, Intel Xeon).", "r²SCAN optical spectrum in VASP, 4 runs (98 to 104 atoms): 781 to 982 s each on 16 vCPUs (AMD EPYC).", "r²SCAN response to a field in VASP (again, by damped steps, as the Born charges had missed their sum rule) (104 atoms): 2,603 s on 16 vCPUs (AMD EPYC)."]}